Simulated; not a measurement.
{"formula": "Ga2Si2O7", "space_group": "P2_1/c", "property": "point defect", "of": {"defect": "interstitial Ga"}, "method": {"name": "HSE06 supercell at one k-point, with the atoms held where r²SCAN left them after a search in PBEsol, and corrected for its size", "program": "VASP 6.6.1, with our DFT code for the band gap and the permittivities, and pydefect 0.10.1 for the correction"}, "notes": ["Charges from +3 to +1 were calculated, in a supercell of 88 atoms whose images lie 9.9 Å apart. There, at one mean-value k-point, away from Γ, VASP relaxed eight defect structures with PBEsol, and then, with r²SCAN, the best at each charge that the defect held. A relaxation stops, often at its first step in the second functional, once it is predicted to gain under 4 meV more in the first or 8 meV in the second, and that gain is counted. One that runs out of steps may have up to 50 meV left. The size correction (after Kumagai and Oba) uses a static permittivity of 6.6 to 10.4 by axis.", "Only its likeliest places were calculated, so a lower one may have been missed. Only the nearest neighbours are listed, so longer bonds may be left out.", "The remaining notes are on the crystal's structure and ground state.", "The gap in r²SCAN is typically 20 to 30% too narrow, by our tests."], "caution": "Some of these results are doubtful; see the notes after them.", "values": {"host_band_gap_eV": 5.83, "stable_charges": null, "transition_levels": [{"charges": "+3/+1", "above_valence_band_eV": 3.64, "below_conduction_band_eV": 2.19}, {"charges": "+1/0", "above_valence_band_eV": null, "below_conduction_band_eV": null}]}, "structure": {"cell": {"a": 4.74, "b": 9.414, "c": 5.525, "beta": 102.31}, "sites": [["Ga", "4e", 0.3486, 0.1823, 0.6462], ["Si", "4e", 0.152, 0.6014, 0.3321], ["O", "2a", 0, 0, 0], ["O", "4e", 0.1029, 0.2091, 0.3102], ["O", "4e", 0.2991, 0.5085, 0.1506], ["O", "4e", 0.4044, 0.7018, 0.502]], "relaxed_in": "r²SCAN", "starting_structure": "a calculated one from the Alexandria database"}, "ground_state": {"method": "r²SCAN", "program": "our DFT code", "energy_above_hull_meV_per_atom": 32, "magnetic_order": "none"}, "notes_on_the_results": {"notes": ["VASP then ran HSE06 on three of the defect's structures and on the perfect cell, with the atoms held. Those are the states that were stable in r²SCAN or might become so, and the hybrid hasn't tested any other charge. The valence-band top is the perfect cell's highest level, moved by r²SCAN's step from its k-point to the true top, and the gap of 5.8 eV is HSE06's by our DFT code.", "The study in r²SCAN has these doubts. No charge more negative than +1 was calculated. The defect may rearrange again to take more carriers, so which of those are stable isn't known. The hybrid ran only on its structures, so a level beside a charge of 0 isn't settled here either.", "As the Fermi level rises through the gap, the defect's charge seems to go from +3 to +1, then 0. (+3/+1) lies 3.64 eV above the valence-band top and 2.19 eV below the conduction-band bottom. It takes more than one electron at once (negative U), and there the charge +2 lies 0.32 eV higher. (+1/0) is shallow: no supercell had that charge, and a hydrogen-like model with a calculated band mass of 0.41 free-electron masses binds it by roughly 0.088 eV. No negative state was found to be stable in the gap.", "Counting from the valence-band top, the study from r²SCAN's energies, in the same gap, has (+3/+1) at 3.59 eV; (+1/0) shallow, about 0.088 eV from the conduction-band bottom by a hydrogen-like model. Not all of that study's levels are settled.", "At a charge of +3, it has 6 O at 1.87 to 2.17 Å, and one Ga atom has moved 1.4 Å away from it. At a charge of +1, it has 4 O at 2.00 to 2.43 Å and 1 Ga at 2.34 Å.", "No run was made at a charge of 0, so a deeper state there isn't ruled out. No run was made at a negative charge, since the search stops where PBEsol shows no level of the defect's own for more electrons, so such a state isn't ruled out. No search was made for a distortion that traps its electron on the host's atoms, and one so light is taken to stay free.", "HSE06 often makes so wide a gap too narrow, by a few tenths of an eV or, in the widest, by over 2 eV, so levels may lie further from one edge or both than is given, and one just inside the true gap may be missed.", "The remaining notes are on the crystal's structure and ground state.", "Learned potentials relaxed some other structures of this formula and put them higher, and DFT didn't calculate them, so one may still be lower."], "on_the_method": {"known_error": "This sort of defect wasn't checked systematically, but donors' levels deeper than 0.1 eV were 0.3 eV from measured ones on average, and anion vacancies' 0.5 eV."}}, "run_times": {"this_property": ["Our DFT code, r²SCAN single point (22 atoms, 40 k-points): 8 s on 4 vCPUs (Intel Xeon 6975P-C).", "Our DFT code, HSE06 single point with band energies (22 atoms, 24 k-points, bands at 3 k-points): 76 s on 16 vCPUs (AMD EPYC).", "Our DFT code, r²SCAN single point with band energies (22 atoms, 90 k-points, bands at 4 k-points): 5 s on 16 vCPUs (AMD EPYC).", "Our DFT code, r²SCAN DFPT Γ-point phonons, permittivity and Born charges with their ground state (22 atoms, 40 k-points, further k-points of its own for the field's response): 28 s on 16 vCPUs (AMD EPYC).", "pydefect, finite-size charge corrections, 14 runs: 2 to 4 s each on 4 vCPUs, summing to 37 s.", "Its runs, timed or not, include those on the perfect crystal, and the semilocal search for the defect's structures."]}}